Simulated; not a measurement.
{"formula": "TbAgAs2", "space_group": "Pnma", "property": "relaxed structure and formation energy", "method": {"name": "r²SCAN", "program": "our DFT code", "known_error": "On compounds of trivalent lanthanides with 4f in the core in our tests, it missed measured volumes by 1.5% and five formation enthalpies by 0.1 eV per atom on average. Its competing phases and elements may have used any of our builds. Put on one zero, their energies agreed within 0.13 meV per atom in nine of ten, but about one magnetic run in fifty ended in another state."}, "notes": ["A learned potential took the relaxation's first steps, and DFT finished it. No distortion of lower symmetry was looked for, except any that an order of spins or orbitals brings, so the crystal may be unstable against one.", "The hull is built from a list of measured and predicted phases of these elements, in the same method. Most of those were relaxed by a learned potential and then loosely by DFT, which in a few left the potential's cell as it was.", "The states at the Fermi level are averaged over about 0.1 eV.", "A label such as As1 counts that element's sites, in the structure's order.", "Tb is calculated as trivalent, with its 4f electrons held in the core, so their moment and levels are left out. Its PAW file is pslibrary's, regenerated with an added f projector that was set by agreement with VASP.", "Holding 4f in the core leaves false steps in formation energy from one lanthanide to the next. The energy above the hull mostly cancels these steps. A frozen 4f shell overstates the lanthanides' contraction."], "structure": {"cell": {"a": 21.023, "b": 3.956, "c": 3.975}, "sites": [["Tb", "4c", 0.1134, 0.25, 0.2326], ["Ag", "4c", 0.2499, 0.25, 0.7311], ["As", "4c", 0.0014, 0.25, 0.7077], ["As", "4c", 0.3425, 0.25, 0.232]], "relaxed_in": "r²SCAN", "before_relaxation": {"source": "a calculated one from the Materials Project", "space_group": "Pnma", "cell": {"a": 21.018, "b": 3.978, "c": 4.013}, "sites": [["Tb", "4c", 0.1144, 0.25, 0.2323], ["Ag", "4c", 0.25, 0.25, 0.7298], ["As", "4c", 0.0012, 0.25, 0.7194], ["As", "4c", 0.3438, 0.25, 0.2314]]}}, "values": {"formation_energy_eV_per_atom": -0.883, "energy_above_hull_meV_per_atom": 29, "band_gap_eV": 0.0, "states_at_fermi_level_per_eV_per_atom": 0.12, "unenhanced_sommerfeld_coefficient_mJ_per_K2_per_mol_of_atoms": 0.27, "density_g_per_cm3": 8.37, "volume_Å3_per_atom": 20.66, "magnetic_order_without_4f_moments": "none", "dimensions_of_bonding": 3, "is_polar": false, "nearest_neighbours_Å": {"As–As": 2.58, "Ag–As": 2.77, "Tb–As": 2.95}, "neighbours": {"Tb": "8 As at 2.95 to 3.15 Å and 4 Ag at 3.49 Å", "Ag": "4 As (2 at 2.77 and 2 at 2.78 Å), 4 Ag at 2.80 Å and 4 Tb at 3.49 Å [AgAs₄ tetrahedron, angles 91 to 119°]", "As1": "4 As (2 at 2.58 and 2 at 3.05 Å, the nearest two 100° apart) and 4 Tb (1 at 3.02, 2 at 3.13 and 1 at 3.15 Å)", "As2": "4 Ag (2 at 2.77 and 2 at 2.78 Å) and 4 Tb at 2.95 Å"}, "shortest_distances_of_other_pairs_Å": {"Tb–Tb": 3.96}, "lowest_mixture_of_other_formulas": [{"formula": "TbAs", "space_group": "Fm-3m", "share_of_atoms": 0.5, "formation_energy_eV_per_atom": -1.825, "structure_is_from": "the Materials Project"}, {"formula": "Ag", "share_of_atoms": 0.25}, {"formula": "As", "share_of_atoms": 0.25}], "energy_above_that_mixture_meV_per_atom": 29}, "notes_on_the_results": {"notes": ["Through its 8 As, Tb shares faces with 4 Tb, edges with 4 Tb and 4 Ag, and corners with 4 Tb and 8 Ag. Through its 4 As, Ag shares edges with 4 Tb and 4 Ag, and corners with 8 Tb and 4 Ag (Ag–As–Ag 91°).", "The formation energy is relative to hcp Tb (taken without spin, though weak 5d moments would lower that metal by about 20 meV per atom in r²SCAN with 4f frozen), fcc Ag and black As (not its usual form).", "Another structure of this formula, one built by analogy with a form of CeAgAs₂, in space group Cmce, lies 1 meV per atom above the crystal, which counts as a tie, and has nearly the same volume.", "The relaxed crystal is itself among the listed phases, one from the Materials Project, and the Materials Project or the COD lists a sample in its space group.", "No lower state came from starting with parallel spins.", "Its electrons could fill whole bands, but these overlap the next by at least 0.71 eV."]}, "run_times": {"relaxation_and_ground_state": ["Our DFT code, r²SCAN single point, 2 runs (16 atoms): 14 s (98 k-points, light settings) and 16 s (30 k-points, spin-polarised) on 4 vCPUs (AMD EPYC).", "Our DFT code, r²SCAN single point, 3 runs (16 atoms): from 12 s (98 k-points, spin-polarised, light settings) to 15 s (280 k-points) on 16 vCPUs, summing to 39 s.", "Our DFT code, r²SCAN relaxation (16 atoms, 128 k-points, 6 steps): 19 s on 16 vCPUs (AMD EPYC).", "Our DFT code, r²SCAN single point with band energies (16 atoms, 144 k-points, bands at 168 k-points): 31 s on 16 vCPUs (AMD EPYC).", "Together these used 26 vCPU-minutes."]}}